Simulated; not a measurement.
{"formula": "PuCm2O6", "space_group": "P-3m1", "property": "electric field gradients and quadrupole couplings", "method": {"name": "r²SCAN+U (U = 1 eV on Pu)", "program": "dft", "known_error": "In our tests on 74 crystals, none a known magnet or with a U, 83 quadrupole couplings lay typically 10% from the measured ones, but small ones can be far off, and in four salts with nearly degenerate d orbitals Fe's Mössbauer splittings were mostly 1.6 to 3 times too large."}, "notes": ["The gradients are for atoms at rest. Vzz is the tensor's principal value of largest size. A coupling is the size of eQVzz/h, for the isotope's tabulated quadrupole moment Q (Stone, IAEA, INDC(NDS)-0833, 2021). A site's number counts its element's sites in the structure's order.", "Spin–orbit coupling is left out, which can move the gradients at and beside Pu and Cm. In our tests it moved some heavy elements' by next to nothing, and Bi's in Bi₂Se₃ by over half.", "The gradients are those of the magnetic state, whose order, uneven filling of the orbitals or slight distortion can give a site a gradient or an asymmetry that the structure's symmetry forbids. Where it makes a site's atoms differ, the largest is given. An NQR line leaves out the hyperfine field of that order, which would split it.", "The remaining notes are on the crystal's structure and ground state.", "Nearly all the compounds of Cm from which the hull is built are copies of like elements' compounds, so a missing competing phase is likelier than usual.", "r²SCAN+U can choose the wrong magnetic order, or give one to a crystal that really has none."], "caution": "The crystal's structure or ground state is in some doubt; see the notes after the results.", "structure": {"cell": {"a": 3.875, "c": 9.159}, "sites": [["Pu", "1a", 0, 0, 0], ["Cm", "2d", "1/3", "2/3", 0.3325], ["O", "2c", 0, 0, 0.2307], ["O", "2d", "1/3", "2/3", 0.0701], ["O", "2d", "1/3", "2/3", 0.5889]], "relaxed_in": "r²SCAN+U (U = 1 eV on Pu)", "starting_structure": "a guess, made by putting other elements into another crystal's structure, with its cell estimated from like compounds, by learned potentials and a fit to DFT's volumes"}, "values": {"sites": {"Pu": {"Vzz_1e21_V_per_m2": null}, "Cm": {"Vzz_1e21_V_per_m2": null}, "O1": {"Vzz_1e21_V_per_m2": 3.16, "asymmetry": 0.0, "Vzz_axis": "along c (towards a neighbouring Pu)", "isotope": "17O", "quadrupole_coupling_size_MHz": 1.96, "highest_NQR_line_MHz": 0.587}, "O2": {"Vzz_1e21_V_per_m2": 0.51, "asymmetry": 0.0, "Vzz_axis": "along c (towards a neighbouring Cm)", "isotope": "17O", "quadrupole_coupling_size_MHz": 0.318, "highest_NQR_line_MHz": 0.095}, "O3": {"Vzz_1e21_V_per_m2": -0.28, "asymmetry": 0.0, "Vzz_axis": "along c (towards a neighbouring Cm)", "isotope": "17O", "quadrupole_coupling_size_MHz": 0.172, "highest_NQR_line_MHz": 0.051}}}, "ground_state": {"method": "r²SCAN+U", "program": "dft", "energy_above_hull_meV_per_atom": 0, "magnetic_order": "ferromagnetic", "kind_of_order_is_decided_in_this_method": false}, "notes_on_the_results": {"notes": ["In 10²¹ V/m², Vzz comes out as +4.07 (asymmetry 0.00) at Pu and −3.4 (asymmetry 0.00) at Cm. That isn't given as a value, since the f shell may be partly filled, and this calculation can't be relied on for which of its orbitals are filled.", "By Löwdin's projections, O1's p orbital along the axis of Vzz holds 1.52 electrons, and the two across it 1.62 each on average; O2's p orbital along the axis of Vzz holds 1.59 electrons, and the two across it 1.60 each on average; O3's p orbital along the axis of Vzz holds 1.63 electrons, and the two across it 1.62 each on average. These counts move charge from anions to cations, so they compare only between sites with like neighbours, and to about 0.03 electron. In our tests an imbalance of under 0.2 electron followed the gradient poorly.", "The remaining notes are on the crystal's structure and ground state.", "The ground state's moments on plutonium are the spins alone, without the orbital moments that spin–orbit coupling brings. The real moments on plutonium, and their order, may be quite different, or they may vanish.", "The magnetic order is undecided, since the lowest states are too close to rank with confidence.", "The electrons with a U may settle in several states, and this is the lowest that a search found in this cell.", "The crystal comes out as a metal with its U, which suits insulators: a U favours moments, and an order of charges or orbitals that would open a gap can be missed."]}, "run_times": {"this_property": ["r²SCAN+U single point with electric field gradients, 2 runs (9 atoms, spin-polarised): 60 s (2,023 k-points) and 1.7 min (3,888 k-points) on 16 vCPUs (Intel Xeon).", "r²SCAN+U single point (9 atoms, 1,536 k-points, spin-polarised): 52 s on 16 vCPUs (Intel Xeon).", "Together these used 57 vCPU-minutes."]}}